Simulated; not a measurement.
{"step": "Al(CH3)2* → Al(CH3)* + CH3*", "face": "Rh(111)", "about": "Part of a network of reactions for the thermal atomic layer deposition of Rh on itself. The slab was cut from the crystal at rev-vdW-DF2's lattice (a = 3.811 Å), and is 6.6 Å thick, with its lowest 50% of atoms held. In rev-vdW-DF2's tests of this slab with Cl, CO and an adatom, a finer k-mesh than the energies' moved an energy of adsorption by up to 0.01 eV (0.6%), a wider cell (where the site was the same) by 0.04 eV (2.1%), and more held layers by 0.06 eV (3.0%), where the percentages are of those energies' mean size. The clean slab has no moment in rev-vdW-DF2, but r²SCAN+rVV10 has a magnetic state that is 3 meV an atom lower, which isn't used.", "method": "Plane-wave PAW DFT in our DFT code. rev-vdW-DF2 made the structures and vibrations, from starts that learned potentials proposed, and r²SCAN+rVV10, optB88-vdW and RPBE are single points on those structures. optB88-vdW is close kin to rev-vdW-DF2, so their agreement shows little, and RPBE has no dispersion, so it binds large fragments too weakly. A star marks what is adsorbed. Each fragment is alone in its cell on a clean face, where a film that grows is crowded and rough. Energies are electronic, with no zero-point energy unless they say so. The slab is Rh64, with its lowest 32 atoms held, in a cell of 1.01 nm² by 25 Å, with a dipole correction. Its k-mesh is 2×2 shifted for structures and 3×3 shifted for energies, which are extrapolated from a Gaussian smearing of 0.2 eV. Each energy had a search for lower electronic states. rev-vdW-DF2's also tested for a magnet, and the other methods have spin only where it found one. Wavenumbers are with the slab held still, so by the reduced mass the stretch of a bond to one of its atoms is too low, by up to about half where that atom is much the lighter. Reactants and products are each at their lowest found, and apart, from runs that aren't among those timed here. Atoms count as bonded within 1.22 times the sum of their covalent radii plus 0.1 Å, and hollows of different stacking aren't told apart.", "search": "The learned potential PET-MAD began 18 scans and 40 guesses with the bonds half made, and refined the lowest, which it also tried at 24 other places. Another learned potential climbed from 32 copies of the lowest tops. DFT tried 3 of the lowest paths, and a lower one may exist. Moves between sites and conformers are taken to be faster than the step. One calculator jumped between all these structures, which is the likely cause of any warning on its trajectory's energy.", "known_errors": ["Against 15 barriers of small molecules on Ru, Rh, Ir and NiAl, derived from measurements (three are those of functionals that match molecular beams, one of them RPBE), the mean absolute error was 0.41 eV (46% of the mean size) in rev-vdW-DF2, 0.50 (55%) in r²SCAN+rVV10, 0.35 (39%) in optB88-vdW and 0.16 (18%) in RPBE. On average rev-vdW-DF2 put the 7 from the gas 0.56 eV (77%) too low, the 5 splittings on the surface 0.29 eV (31%) too low and the 3 recombinations 0.28 eV (22%) too high. In rev-vdW-DF2, 29 differences between them of over 0.2 eV (0.87 on average) were 58% off, and 86% had the right sign. So rev-vdW-DF2 missed our pass mark (0.2 eV and 25%, with differences under 50% off and 85% right in sign). RPBE met it. Trends between faces are barely tested. No measured case had a halogen, a precursor or a large ligand, or was on Mo or a silicide.", "In all 26 whole reactions that were checked against tabulated enthalpies (of metal halides, carbonyls and RuO₄), all four methods put the way from the gaseous precursor to the film too far uphill, by a mean 1.6 to 1.9 eV a molecule (47% to 57% of the mean size). Their spread doesn't show this error, and how it's shared among the steps is unknown.", "A random 162 steps were searched again on PET-MAD alone, about three times as hard and from another seed. In rev-vdW-DF2 its top was over 0.1 eV lower (about 14% of a typical barrier) in 24, and that much higher in 11. Only 10 of the lower ones were converged saddles that lead to the products, and those were at most 0.5 eV lower.", "As a test of the program alone, VASP made r²SCAN+rVV10 single points on the same structures for 1099 steps of smaller fragments without spin. Its barriers differed from our DFT code's by a mean 0.004 eV (0.6% of their mean size), and by at most 0.03."], "outcome": "In DFT a rough band between a minimum of the reactants and one of the products showed no saddle above both, so the top is the highest minimum on it.", "top_above_the_reactants_eV": {"rev-vdW-DF2": 0.0, "r²SCAN+rVV10": 0.01, "optB88-vdW": 0.01, "RPBE": 0.02, "range": "0.02 eV, of values near zero (0.01 eV without RPBE)"}, "reaction_energy_eV": {"rev-vdW-DF2": -0.23, "r²SCAN+rVV10": -0.25, "optB88-vdW": -0.13, "RPBE": -0.08, "range": "0.17 eV, 99% of their mean size (0.12 eV without RPBE)", "signs": "agree"}, "rates": {"about": "By transition-state theory, at kT/h over the highest in free energy of the top and the two sides, with no tunnelling, diffusion or count of equivalent paths. Where two fragments meet, a constant is per site, and is to be multiplied by both coverages. The adsorbate's atoms vibrate harmonically on a rigid slab, with imaginary modes and those under 50 cm⁻¹ raised to that, which understates the entropy of what is loosely bound.", "°C": [200, 300, 400], "forward": {"rev-vdW-DF2_zero_point_change_to_the_top_eV": 0.0, "rev-vdW-DF2_prefactor_over_the_top_at_300_°C_per_s": "9.6e+12", "log10_rate_constant_per_s": {"rev-vdW-DF2": [12.9, 13.0, 13.0], "r²SCAN+rVV10": [12.9, 13.0, 13.0], "optB88-vdW": [12.9, 13.0, 13.0], "RPBE": [12.7, 12.8, 12.9], "range": [0.2, 0.2, 0.1], "range_without_RPBE": [0.0, 0.0, 0.0]}}, "backward": {"rev-vdW-DF2_zero_point_change_to_the_top_eV": 0.06, "rev-vdW-DF2_prefactor_over_the_top_at_300_°C_per_s": "2.7e+13", "log10_rate_constant_per_s": {"rev-vdW-DF2": [10.2, 10.8, 11.3], "r²SCAN+rVV10": [9.9, 10.6, 11.1], "optB88-vdW": [11.3, 11.7, 12.0], "RPBE": [11.6, 12.0, 12.3], "range": [1.7, 1.4, 1.2], "range_without_RPBE": [1.4, 1.1, 0.9]}}}, "in_rev-vdW-DF2": {"apart": {"Al(CH3)2*": "Al to 3 Rh; C to 1 Rh", "Al(CH3)*": "Al to 3 Rh", "CH3*": "C to 3 Rh"}, "along_the_path": {"before": {"eV_against_the_top_on_the_structures_mesh": 0.0, "parting_Al1–C2_Å": 2.55, "bonded": "Al to 3 Rh; C to 1 Rh"}, "top": {"eV_against_the_top_on_the_structures_mesh": 0.0, "parting_Al1–C2_Å": 2.55, "bonded": "Al to 3 Rh; C to 1 Rh"}, "after": {"eV_against_the_top_on_the_structures_mesh": -0.07, "parting_Al1–C2_Å": 3.04, "bonded": "Al to 3 Rh; C to 2 Rh; H to 1 Rh"}}, "at_the_top": {"bonds_to_the_slab_Å": {"Al1–Rh(s)": [2.45, 2.45, 2.5], "C2–Rh(s)": [2.14]}, "own_bonds_Å": {"C2–H3": 1.1, "C2–H4": 1.1, "C2–H5": 1.11, "Al1–C6": 1.96, "C6–H7": 1.1, "C6–H8": 1.1, "C6–H9": 1.1}, "bader_charge_e": 1.08, "bader_charges_e": {"Al1": 2.0, "C2": -0.27, "H3": -0.0, "H4": 0.02, "H5": 0.01, "C6": -0.72, "H7": 0.01, "H8": 0.02, "H9": 0.01}, "work_function_eV": {"clean": 5.43, "with_it": 4.9}, "d_band_centre_of_the_bonded_atoms_when_clean_eV": -1.77, "largest_move_of_a_slab_atom_Å": 0.23, "wavenumbers_cm-1": "35i 67 90 112 128 138 160 192 262 416 627 633 644 669 702 1163 1184 1369 1370 1392 1399 2785 2913 2936 2990 3015 3024", "structure_Å": "Al1 0.00 0.00 1.94; C2 0.25 2.53 2.23; H3 1.00 2.01 2.86; H4 -0.71 2.59 2.75; H5 0.64 3.57 2.15; C6 -0.07 -0.38 3.86; H7 -0.83 0.24 4.36; H8 -0.33 -1.44 4.02; H9 0.90 -0.19 4.33; Rh(s) 1.41 -0.59 0.02; Rh(s) 0.01 1.82 0.22; Rh(s) -1.40 -0.58 0.02"}}, "notes": ["Another path has a saddle in rev-vdW-DF2, at +0.05 eV from this top."], "run_times": ["a search for a fragment's poses with the learned potential PET-MAD (73 atoms): 399 s on 16 vCPUs (AMD EPYC).", "a search for a step's saddles with the learned potential PET-MAD (73 atoms): 818 s on 16 vCPUs (AMD EPYC).", "rev-vdW-DF2 search for a saddle and its ends in our DFT code, with the learned potential PET-MAD choosing the steps (73 atoms): 941 s on 16 vCPUs (Intel Xeon).", "rev-vdW-DF2 relaxation of a slab in our DFT code (64 atoms): 27 s on 16 vCPUs (AMD EPYC).", "rev-vdW-DF2 single point on a slab in our DFT code, with a search for lower electronic states, 3 runs (64 to 73 atoms): 18 to 1,578 s each on 16 vCPUs (AMD EPYC, Intel Xeon).", "r²SCAN+rVV10 single point on a slab in our DFT code, with a search for lower electronic states, 2 runs (64 to 73 atoms): 101 to 239 s each on 16 vCPUs (AMD EPYC, Intel Xeon).", "optB88-vdW single point on a slab in our DFT code, with a search for lower electronic states, 2 runs (64 to 73 atoms): 40 to 215 s each on 16 vCPUs (AMD EPYC, Intel Xeon).", "RPBE single point on a slab in our DFT code, with a search for lower electronic states, 2 runs (64 to 73 atoms): 29 to 49 s each on 16 vCPUs (AMD EPYC).", "searches for saddles and their ends with a learned potential, and not DFT (73 atoms): 23 s on one shared H100.", "rev-vdW-DF2 force constants of an adsorbate by finite differences in our DFT code, 2 runs (73 atoms): 1,211 to 1,991 s each on 16 vCPUs (Intel Xeon)."]}